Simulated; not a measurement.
{"title": "Ru dissolved in TiSi₂", "series": ["Guests in TiSi₂, between the sites", "Guests in TiSi₂, on the Si site", "Guests in TiSi₂, on the Ti site", "Ru in silicides, between the sites", "Ru in silicides, on a metal's site", "Ru in silicides, on a non-metal's site"], "method": "Plane-wave PAW DFT in our DFT code, in a neutral periodic cell of the ideal crystal, of fixed size, at 0 K, with no zero-point energy or spin–orbit coupling. The learned potential PET-OMat-S 1.0 proposed starting structures, and gives none of the values. r²SCAN relaxed them with quicker settings: a 2×2×2 k-mesh, a smearing of 0.2 eV, coarser grids, larger cores for a host's late metals, and plane waves that fade out around 390 eV. r²SCAN's energies are single points at those structures, on a 6×6×5 mesh (interpolated from a coarser one) with that cutoff at 450 eV and a search for lower electronic and magnetic states, and are extrapolated from a smearing of 0.1 eV to none. PBEsol, RPBE and optB86b-vdW gave single points on the coarse mesh, with spin only where r²SCAN has moments and with those structures stretched to each one's own lattice, and take r²SCAN's correction for the mesh.", "definitions": "A solution energy is that of putting one guest atom in the crystal, and is positive where that costs energy. The guest comes from hexagonal close-packed Ru. A removed host atom goes to a reservoir at either of two limits. Each is where the host meets that pure element (hexagonal close-packed Ti; diamond-cubic Si) or, if that comes first, where the other element's vacancies cost nothing. Each method has its own limits, which are named as in r²SCAN. These are outer bounds, which ignore antisites, the host's other compounds and any that the guest would form. A relaxation volume is by how much the defect would swell the crystal at a fixed shape (which the bulk modulus also assumes), from the cell's pressure. The strain energy is roughly what that swelling would take off the solution energy, and hasn't been taken off. A route's highest saddle includes the making of any vacancy, and so is its activation energy in equilibrium, along its easiest direction. Routes and sites that aren't listed aren't compared, and may be lower.", "known_errors": "These solution energies haven't been checked against measurements. Interstitials' barriers in compounds haven't been checked against measurements. In compounds, activation energies were on average 51% off the measured ones, and 9 of 10 were too high. That misses our mark for the values. In tests, a final mesh 1.6 times as dense moved 9 solution energies by 0.03 eV on average (0.9% of their size, and 0.06 eV at most). Cells of twice the size moved 15 solution energies by 0.05 eV on average (1.4% of their size, and 0.19 eV at most). VASP in our DFT code's place moved 9 solution energies by 0.01 eV on average (0.3% of their size, and 0.03 eV at most).", "doubts": ["Some of these results are doubtful; see the notes after them."], "host": {"name": "TiSi₂", "structure": "the C54 phase", "space_group": "Fddd (70)", "r²SCAN lattice constants, Å": [4.779, 8.227, 8.523], "r²SCAN bulk modulus, GPa": 151, "supercell": "96 sites, at least 11.85 Å from their images", "formation energy, eV per atom": {"r²SCAN": -0.53, "PBEsol": -0.67, "RPBE": -0.52, "optB86b-vdW": -0.55}, "r²SCAN mean Bader charges, e": {"Ti": 1.25, "Si": -0.62}, "r²SCAN chemical potentials, in eV from the pure elements'": {"Ti-rich": {"Ti": 0.0, "Si": -0.79}, "Si-rich": {"Ti": -1.59, "Si": 0.0}}}, "sites": {"on the Ti site": {"solution energy, eV": {"against pure Ti": {"r²SCAN": 0.4, "PBEsol": 0.4, "RPBE": 0.38, "optB86b-vdW": 0.48}, "Ti-rich": {"r²SCAN": 0.4, "PBEsol": 0.4, "RPBE": 0.38, "optB86b-vdW": 0.48}, "Si-rich": {"r²SCAN": -1.19, "PBEsol": -1.61, "RPBE": -1.17, "optB86b-vdW": -1.17}}, "agreement": "r²SCAN, PBEsol, RPBE and optB86b-vdW put its value against pure Ti from 0.38 to 0.48 eV, a spread of 25% of r²SCAN's value.", "in r²SCAN": {"guest's nearest atoms' distances, Å": {"Si": [2.53, 2.53, 2.53, 2.53, 2.78, 2.78, 2.78, 2.78, 2.78, 2.79], "Ti": [3.21, 3.21, 3.21, 3.21]}, "guest's Bader charge, e": -0.68, "guest's Bader volume, Å³": 17.3, "guest's moment, μB": 0.0, "relaxation volume, Å³": -5.7, "those distances in the perfect crystal, Å": {"Si": [2.55, 2.55, 2.55, 2.55, 2.74, 2.74, 2.74, 2.74, 2.78, 2.78], "Ti": [3.19, 3.19, 3.19, 3.19]}, "guest's distance from the site, Å": 0.0, "largest move of a host atom, Å": 0.05, "strain energy of the fixed cell, eV": 0.01, "atoms around the guest (x y z from it, Å)": "Si -1.20 -0.76 -2.10; Si 1.20 0.75 -2.10; Si -1.19 0.75 2.10; Si 1.20 -0.76 2.10; Si -2.42 1.36 -0.02; Si 2.42 1.36 0.03; Si -2.42 -1.37 0.03; Si 2.42 -1.37 -0.02; Si 0.00 2.78 0.00; Si 0.00 -2.79 0.00; Ti -1.19 2.07 -2.14; Ti 1.19 2.07 2.14; Ti 1.19 -2.07 -2.14; Ti -1.19 -2.07 2.14"}}, "on the Si site": {"solution energy, eV": {"against pure Si": {"r²SCAN": 1.25, "PBEsol": 1.56, "RPBE": 1.22, "optB86b-vdW": 1.33}, "Ti-rich": {"r²SCAN": 0.46, "PBEsol": 0.56, "RPBE": 0.45, "optB86b-vdW": 0.51}, "Si-rich": {"r²SCAN": 1.25, "PBEsol": 1.56, "RPBE": 1.22, "optB86b-vdW": 1.33}}, "agreement": "r²SCAN, PBEsol, RPBE and optB86b-vdW put its value against pure Si from 1.22 to 1.56 eV, a spread of 27% of r²SCAN's value.", "in r²SCAN": {"guest's nearest atoms' distances, Å": {"Ti": [2.54, 2.55, 2.55, 2.87, 2.87], "Si": [2.55, 2.55, 2.64, 2.64, 2.78, 3.0, 3.01]}, "guest's Bader charge, e": -0.93, "guest's Bader volume, Å³": 17.6, "guest's moment, μB": 0.0, "relaxation volume, Å³": 3.3, "those distances in the perfect crystal, Å": {"Si": [2.52, 2.52, 2.67, 2.79, 2.79, 3.19, 3.19, 3.19, 3.19], "Ti": [2.55, 2.55, 2.74, 2.74, 2.78]}, "guest's distance from the site, Å": 0.27, "largest move of a host atom, Å": 0.16, "strain energy of the fixed cell, eV": 0.0, "atoms around the guest (x y z from it, Å)": "Ti 0.00 -2.54 0.00; Si 1.13 0.90 -2.10; Si -1.13 0.90 2.10; Ti -1.23 -0.43 -2.20; Ti 1.22 -0.43 2.20; Si 2.38 -1.14 0.00; Si -2.38 -1.14 0.00; Si 0.00 2.78 0.00; Ti 2.38 1.59 0.01; Ti -2.39 1.59 0.00; Si 1.18 -1.76 -2.13; Si -1.18 -1.76 2.13; Si -1.19 2.33 -2.14; Si 1.19 2.33 2.14"}}, "added, as an interstitial": {"solution energy, eV": {"r²SCAN": 2.26, "PBEsol": 2.65, "RPBE": 2.24, "optB86b-vdW": 2.37}, "agreement": "r²SCAN, PBEsol, RPBE and optB86b-vdW put it from 2.24 to 2.65 eV, a spread of 18% of r²SCAN's value.", "in r²SCAN": {"form": "The guest lies off the sites, 1.33 Å from the nearest. Empty or shared site: Si (1.3 Å from the guest). An atom of Si lies off the sites, 2.25 Å from the guest.", "guest's nearest atoms' distances, Å": {"Si": [2.2, 2.25, 2.27, 2.3], "Ti": [2.55, 2.64, 2.65, 2.83]}, "guest's Bader charge, e": -2.1, "guest's Bader volume, Å³": 20.0, "guest's moment, μB": 0.0, "relaxation volume, Å³": 25.5, "atoms around the guest (x y z from it, Å)": "Si 1.82 0.84 0.91; Si -1.86 -0.11 1.25; Si 0.30 -1.47 -1.70; Si 0.09 1.63 -1.62; Ti 1.45 -2.00 0.64; Ti -1.05 2.33 0.66; Ti -2.19 0.10 -1.48; Ti 0.21 0.16 2.82; Ti 2.54 0.12 -1.49; Si -1.01 -3.23 0.61", "strain energy of the fixed cell, eV": 0.23}}}, "compared": {"Ti-rich": {"lowest of these sites": {"r²SCAN": "Ti site", "PBEsol": "Ti site", "RPBE": "Ti site", "optB86b-vdW": "Ti site"}, "each route's highest saddle over the guest on its lowest site, eV": {"as an interstitial": {"r²SCAN": 2.26, "PBEsol": 2.61, "RPBE": 2.26, "optB86b-vdW": 2.28}, "by Ti vacancies": {"r²SCAN": 8.03, "PBEsol": 8.05, "RPBE": 7.41, "optB86b-vdW": 7.7}}, "lowest of these routes": {"r²SCAN": "as an interstitial", "PBEsol": "as an interstitial", "RPBE": "as an interstitial", "optB86b-vdW": "as an interstitial"}}, "Si-rich": {"lowest of these sites": {"r²SCAN": "Ti site", "PBEsol": "Ti site", "RPBE": "Ti site", "optB86b-vdW": "Ti site"}, "each route's highest saddle over the guest on its lowest site, eV": {"as an interstitial": {"r²SCAN": 3.85, "PBEsol": 4.62, "RPBE": 3.81, "optB86b-vdW": 3.93}, "by Ti vacancies": {"r²SCAN": 6.44, "PBEsol": 6.04, "RPBE": 5.86, "optB86b-vdW": 6.05}}, "lowest of these routes": {"r²SCAN": "as an interstitial", "PBEsol": "as an interstitial", "RPBE": "as an interstitial", "optB86b-vdW": "as an interstitial"}}}, "notes_on_the_results": {"doubts": ["The route by Ti vacancies has doubts, which its own record lists."]}, "run_times": ["r²SCAN relaxation of the perfect supercell, in our DFT code (96 atoms): 31 s on 16 vCPUs (AMD EPYC).", "r²SCAN single points at the full cutoff, on the fine mesh with a search for lower electronic states, and on the coarse mesh, in our DFT code, 7 runs (96 to 97 atoms): 315 to 534 s each on 16 vCPUs (AMD EPYC).", "single points in PBEsol, RPBE, optB86b-vdW, in our DFT code, 4 runs (96 to 97 atoms): 55 to 374 s each on 8 vCPUs (AMD EPYC, Intel Xeon).", "relaxations of a reference crystal or molecule in each functional, in our DFT code, 8 runs (2 to 8 atoms): 6 to 98 s each on 8 vCPUs (AMD EPYC).", "a search for single sites' forms with the learned potential PET-OMat-S 1.0, which only proposes structures, 2 runs (96 atoms): 29 to 32 s each on 4 vCPUs (AMD EPYC).", "r²SCAN relaxations of one site, in our DFT code, 2 runs (96 atoms): 79 to 86 s each on 8 vCPUs (AMD EPYC).", "a search for forms and paths with the learned potential PET-OMat-S 1.0, which only proposes structures (97 atoms): 536 s on 8 vCPUs (AMD EPYC).", "a stretch of the search for the lowest path, which is many r²SCAN relaxations and elastic bands, in our DFT code, 2 runs (97 atoms): 774 to 2,794 s each on 16 vCPUs (AMD EPYC)."]}